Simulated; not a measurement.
{"step": "CH2CCHCHCHCHCC* → CH2CCHCH* + CHCHCC*", "face": "PtSi(011)", "about": "Part of a network of reactions for the thermal atomic layer deposition of PtSi on itself. The slab was cut from the crystal at rev-vdW-DF2's lattice (a = 5.657, b = 3.626, c = 5.967 Å), and is 8.2 Å thick, with its lowest 50% of atoms held and Si outermost. In rev-vdW-DF2 it had the lowest surface energy of 37 endings of 9 low-index faces that aren't polar, each in its smallest cell, at chemical potentials midway between those of the film's equilibria with its two neighbouring solids. In rev-vdW-DF2's tests of this slab with Cl, CO and an adatom, a finer k-mesh than the energies' moved an energy of adsorption by up to 0.02 eV (1.4%), and more held layers by 0.11 eV (9.7%), where the percentages are of those energies' mean size.", "method": "Plane-wave PAW DFT in our DFT code. rev-vdW-DF2 made the structures and vibrations, from starts that learned potentials proposed, and r²SCAN+rVV10, optB88-vdW and RPBE are single points on those structures. optB88-vdW is close kin to rev-vdW-DF2, so their agreement shows little, and RPBE has no dispersion, so it binds large fragments too weakly. A star marks what is adsorbed. Each fragment is alone in its cell on a clean face, where a film that grows is crowded and rough. Energies are electronic, with no zero-point energy unless they say so. The slab is Pt48Si48, with its lowest 48 atoms held, in a cell of 1.58 nm² by 25 Å, with a dipole correction. Its k-mesh is 2×2 shifted for structures and 2×2 shifted for energies, which are extrapolated from a Gaussian smearing of 0.2 eV. Each energy had a search for lower electronic states. rev-vdW-DF2's also tested for a magnet, and the other methods have spin only where it found one. Wavenumbers are with the slab held still, so by the reduced mass the stretch of a bond to one of its atoms is too low, by up to about half where that atom is much the lighter. Reactants and products are each at their lowest found, and apart, from runs that aren't among those timed here. Atoms count as bonded within 1.22 times the sum of their covalent radii plus 0.1 Å, and hollows of different stacking aren't told apart.", "search": "The learned potential PET-MAD began 18 scans and 40 guesses with the bonds half made, and refined the lowest, which it also tried at 24 other places. Another learned potential climbed from 32 copies of the lowest tops. DFT tried 1 of the lowest paths, and a lower one may exist. Moves between sites and conformers are taken to be faster than the step. One calculator jumped between all these structures, which is the likely cause of any warning on its trajectory's energy.", "known_errors": ["Against 15 barriers of small molecules on Ru, Rh, Ir and NiAl, derived from measurements (three are those of functionals that match molecular beams, one of them RPBE), the mean absolute error was 0.41 eV (46% of the mean size) in rev-vdW-DF2, 0.50 (55%) in r²SCAN+rVV10, 0.35 (39%) in optB88-vdW and 0.16 (18%) in RPBE. On average rev-vdW-DF2 put the 7 from the gas 0.56 eV (77%) too low, the 5 splittings on the surface 0.29 eV (31%) too low and the 3 recombinations 0.28 eV (22%) too high. In rev-vdW-DF2, 29 differences between them of over 0.2 eV (0.87 on average) were 58% off, and 86% had the right sign. So rev-vdW-DF2 missed our pass mark (0.2 eV and 25%, with differences under 50% off and 85% right in sign). RPBE met it. Trends between faces are barely tested. No measured case had a halogen, a precursor or a large ligand, or was on Mo or a silicide.", "A random 162 steps were searched again on PET-MAD alone, about three times as hard and from another seed. In rev-vdW-DF2 its top was over 0.1 eV lower (about 14% of a typical barrier) in 24, and that much higher in 11. Only 10 of the lower ones were converged saddles that lead to the products, and those were at most 0.5 eV lower.", "As a test of the program alone, VASP made r²SCAN+rVV10 single points on the same structures for 1099 steps of smaller fragments without spin. Its barriers differed from our DFT code's by a mean 0.004 eV (0.6% of their mean size), and by at most 0.03."], "outcome": "The top is a saddle that was converged on DFT's forces, with a negative curvature along its mode. DFT relaxations from its two sides gave the structures before and after it. Those could stop at 0.05 eV/Å, so either may be a shelf and no true minimum.", "top_above_the_reactants_eV": {"rev-vdW-DF2": 2.01, "r²SCAN+rVV10": 2.06, "optB88-vdW": 2.09, "RPBE": 2.44, "range": "0.43 eV, 20% of their mean size (0.08 eV without RPBE)"}, "reaction_energy_eV": {"rev-vdW-DF2": -0.12, "r²SCAN+rVV10": -0.32, "optB88-vdW": -0.15, "RPBE": -0.18, "range": "0.20 eV, 104% of their mean size (0.20 eV without RPBE)", "signs": "agree"}, "rates": {"about": "By transition-state theory, at kT/h over the highest in free energy of the top and the two sides, with no tunnelling, diffusion or count of equivalent paths. Where two fragments meet, a constant is per site, and is to be multiplied by both coverages. The adsorbate's atoms vibrate harmonically on a rigid slab, with imaginary modes and those under 50 cm⁻¹ raised to that, which understates the entropy of what is loosely bound.", "°C": [200, 300, 400], "forward": {"rev-vdW-DF2_zero_point_change_to_the_top_eV": -0.08, "rev-vdW-DF2_prefactor_over_the_top_at_300_°C_per_s": "1.2e+12", "log10_rate_constant_per_s": {"rev-vdW-DF2": [-8.5, -4.9, -2.4], "r²SCAN+rVV10": [-9.0, -5.3, -2.7], "optB88-vdW": [-9.4, -5.6, -2.9], "RPBE": [-13.1, -8.7, -5.6], "range": [4.6, 3.8, 3.2], "range_without_RPBE": [0.9, 0.7, 0.5]}}, "backward": {"rev-vdW-DF2_zero_point_change_to_the_top_eV": -0.04, "rev-vdW-DF2_prefactor_over_the_top_at_300_°C_per_s": "3.1e+11", "log10_rate_constant_per_s": {"rev-vdW-DF2": [-10.8, -6.9, -4.2], "r²SCAN+rVV10": [-13.5, -9.1, -6.1], "optB88-vdW": [-12.0, -7.9, -5.0], "RPBE": [-16.0, -11.2, -7.8], "range": [5.2, 4.3, 3.6], "range_without_RPBE": [2.7, 2.2, 1.9]}}}, "in_rev-vdW-DF2": {"apart": {"CH2CCHCHCHCHCC*": "C to 1 Si (×3)", "CH2CCHCH*": "C to 1 Si (×2)", "CHCHCC*": "C to 1 Si (×2)"}, "along_the_path": {"before": {"eV_against_the_top_on_the_structures_mesh": -0.28, "parting_C5–C7_Å": 1.6, "bonded": "C to 1 Si (×4); C to 1 Pt"}, "top": {"eV_against_the_top_on_the_structures_mesh": 0.0, "parting_C5–C7_Å": 2.08, "bonded": "C to 1 Si (×4); C to 1 Pt"}, "after": {"eV_against_the_top_on_the_structures_mesh": -0.87, "parting_C5–C7_Å": 3.37, "bonded": "C to 1 Si (×3); C to 1 Pt; C to 1 Pt and 1 Si"}}, "at_the_top": {"bonds_to_the_slab_Å": {"C1–Si(s)": [1.79], "C5–Si(s)": [1.9], "C7–Pt(s)": [2.18], "C11–Si(s)": [1.9], "C12–Si(s)": [1.98]}, "own_bonds_Å": {"C1–C2": 1.25, "C2–C3": 1.37, "C3–C5": 1.44, "C7–C9": 1.45, "C9–C11": 1.37, "C11–C12": 1.5}, "bader_charge_e": -2.73, "bader_charges_e": {"C1": -0.69, "C2": -0.29, "C3": 0.06, "C5": -0.65, "C7": -0.15, "C9": -0.02, "C11": -0.67, "C12": -0.55}, "work_function_eV": {"clean": 5.07, "with_it": 4.64}, "d_band_centre_of_the_bonded_atoms_when_clean_eV": -3.52, "largest_move_of_a_slab_atom_Å": 0.34, "wavenumbers_cm-1": "421i 107 140 163 170 218 261 294 350 377 427 439 464 496 524 557 612 678 716 724 811 954 974 985 1011 1048 1062 1075 1119 1136 1200 1255 1347 1382 1452 1940 2941 2962 2999 3015 3038 3057", "structure_Å": "C1 0.00 0.00 1.63; C2 -0.92 -0.55 2.28; C3 -2.06 -1.22 2.63; H4 -2.32 -1.40 3.68; C5 -2.94 -1.64 1.58; H6 -3.68 -2.37 1.91; C7 -4.22 -0.04 1.30; H8 -3.56 0.60 1.90; C9 -5.37 -0.62 1.97; H10 -5.17 -1.16 2.91; C11 -6.64 -0.68 1.45; C12 -7.65 -1.74 1.79; H13 -8.62 -1.37 2.17; H14 -7.25 -2.48 2.49; Si(s) 0.36 0.35 -0.09; Si(s) -2.22 -2.14 -0.11; Pt(s) -4.56 0.88 -0.65; Si(s) -6.90 0.46 -0.05; Si(s) -8.09 -2.51 0.01"}}, "run_times": ["a search for a fragment's poses with the learned potential PET-MAD (110 atoms): 1,260 s on 16 vCPUs (Intel Xeon).", "a search for a step's saddles with the learned potential PET-MAD (110 atoms): 1,332 s on 16 vCPUs (Intel Xeon).", "rev-vdW-DF2 search for a saddle and its ends in our DFT code, with the learned potential PET-MAD choosing the steps (110 atoms): 463 s on 16 vCPUs (AMD EPYC).", "rev-vdW-DF2 relaxation of a slab in our DFT code (96 atoms): 43 s on 16 vCPUs (AMD EPYC).", "rev-vdW-DF2 single point on a slab in our DFT code, with a search for lower electronic states, 3 runs (96 to 110 atoms): 25 to 308 s each on 16 vCPUs (AMD EPYC).", "r²SCAN+rVV10 single point on a slab in our DFT code, with a search for lower electronic states, 2 runs (96 to 110 atoms): 137 to 351 s each on 16 vCPUs (AMD EPYC, Intel Xeon).", "optB88-vdW single point on a slab in our DFT code, with a search for lower electronic states, 2 runs (96 to 110 atoms): 42 to 46 s each on 16 vCPUs (AMD EPYC).", "RPBE single point on a slab in our DFT code, with a search for lower electronic states, 2 runs (96 to 110 atoms): 25 to 35 s each on 16 vCPUs (AMD EPYC).", "searches for saddles and their ends with a learned potential, and not DFT (110 atoms): 17 s on one shared H100.", "rev-vdW-DF2 force constants of an adsorbate by finite differences in our DFT code, 3 runs (110 atoms): 573 to 2,032 s each on 16 vCPUs (AMD EPYC, Intel Xeon)."]}